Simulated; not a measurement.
{"formula": "BaCu6Ge2", "space_group": "P4/mmm", "property": "optical response and colour of a metal", "method": {"name": "r²SCAN", "program": "dft", "known_error": "In our tests on 21 metals, its reflectance near 633 nm missed the measured one by 4 percentage points in the median, but by 19 to 28 in copper, TiN and AuAl₂, and in an earlier test by 38 in VN."}, "notes": ["The spectrum is that of independent particles, without local fields or spin–orbit coupling. The free electrons' damping isn't calculated, but taken as 0.1 eV. The transitions between bands are smeared by 0.1 eV, and their lifetimes, which would smooth peaks and dips, are left out.", "A reflectance is a flat surface's at normal incidence, and the colour is that of its mirror reflection in daylight. They and ε are means over polarisations. The film is free-standing and has that mean ε, and the sunlight is AM1.5G. The sphere is far smaller than the wavelength, and a value for a range is a mean over photon energy.", "r²SCAN puts the filled d bands of Cu too high, so any transitions from them begin too low, in a true metal by some tenths of an eV.", "The lowest plasmon is taken as the first energy at which ε₁ rises through zero with an ε₂ under 2, or under 5 if that zero is sharp. The strongest peak of energy loss can lie far higher. Over 8 eV ε₁ often grazes zero, so the plasmon can be many eV wide, and another zero could have counted. Its energy hasn't been tested against measurement."], "values": {"unscreened_plasma_energy_of_free_electrons_eV": 5.15, "least_unscreened_plasma_energy_over_polarisations_eV": 3.34, "polarisation_of_plasmon_and_onset": "across c", "lowest_plasmon_eV": 12.44, "interband_onset_eV": null, "reflectance_percent": {"450 nm": 56, "550 nm": 62, "633 nm": 61, "650 nm": 61}, "permittivity_at_633_nm": {"ε1": -8.8, "ε2": 14}, "interband_ε2": {"0.5 eV": 46, "0.75 eV": 32, "1 eV": 30, "1.25 eV": 23, "1.5 eV": 20, "2 eV": 14, "3 eV": 6.0, "5 eV": 6.4}, "plasmonic_quality_−ε1/ε2_at_633_nm": 0.62, "colour_CIELAB": {"L*": 82, "a*": -2, "b*": 5, "C*": 5}, "sunlight_absorbed_by_an_opaque_piece_percent": 34, "daylight_through_a_10_nm_film_percent": 34, "width_of_hyperbolic_range_eV": 0.0, "absorption_of_a_small_sphere_in_water_um2_per_um3": {"400 to 700 nm": 28, "700 to 1350 nm": 5.9}, "mean_interband_ε2_from_800_to_2500_nm": 29}, "structure": {"cell": {"a": 4.147, "c": 8.926}, "sites": [["Ba", "1a", 0, 0, 0], ["Cu", "1b", 0, 0, 0.5], ["Cu", "1d", 0.5, 0.5, 0.5], ["Cu", "4i", 0, 0.5, 0.3454], ["Ge", "2h", 0.5, 0.5, 0.2086]], "relaxed_in": "r²SCAN", "starting_structure": "a calculated one from the Alexandria database"}, "ground_state": {"method": "r²SCAN", "program": "dft", "energy_above_hull_meV_per_atom": 68, "magnetic_order": "none"}, "notes_on_the_results": {"notes": ["The free electrons' plasma energy is 5.15 eV (5.8 across c and 3.3 along c). The plasmon is given for light polarised across c, where the crystal conducts best. That polarisation's ε₁ first rises through zero at 3.87 eV, but with an ε₂ of 5.7 that is too damped to count as a plasmon. The lowest zero that is sharp, or has little loss, is the plasmon at 12.44 eV.", "Up to 8 eV, the mean ε₂ of the transitions between bands has a local peak of 7.2 at 4.5 eV. For light polarised across c, the ε₂ of the transitions between bands is already over 1 at 0.3 eV, the lowest energy that is looked at, so no onset is given. A clear window, in which it stays under 1 just above the plasmon, is looked for only where the plasmon lies under 5 eV.", "At 633 nm, by axis, ε is −4.0 + 12i across c and −18 + 18i along c. Depending on the polarisation, it reflects 54% across c and 75% along c, a contrast of 21 points.", "Between 0.5 and 5 eV, a small sphere of it in water absorbs with its most prominent peak at 3.09 eV, where its cross-section for each volume is 55 μm² per μm³ and ε is −2.2 + 4.6i for the polarisation that absorbs most. By 5 eV that cross-section has risen further, to 71. The sphere's plasmon needs ε₁ near −3.5 and a small ε₂.", "From 3.46 eV to 3.86 eV, ε₁ is negative for one polarisation and positive for another, and that is the widest of several such stretches. But to count as hyperbolic it has to be larger in size than ε₂ in both, and no such range is 0.05 eV wide. Within that stretch it comes nearest at 3.62 eV, where ε is −0.73 + 5.8i across c and 0.65 + 5.0i along c."]}, "run_times": {"this_property": ["r²SCAN single point with independent-particle optics (9 atoms, 384 k-points, 192-point k-mesh for the optics, 131 bands, k·p interpolation between the k-points): 95 s on 4 vCPUs (AMD EPYC)."]}}